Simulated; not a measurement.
{"material": "amorphous Ge₂₅Ga₁₉Se₄₆Te₁₀", "nominal_atomic_percent": {"Ga": 19.0, "Ge": 25.0, "Se": 46.0, "Te": 10.0}, "how_its_cells_were_made": "A learned potential (a NEP) cooled 6 melts of about 100 atoms (starting temperature 1200 K) at 0.7 K/ps, under 0.3 GPa, and another, PET-MAD, annealed them. VASP, in r²SCAN+rVV10 without spin, then relaxed each glass's atoms and volume at 0 K. The melts were cooled under a load, which was chosen to bring six trial glasses near their measured densities. So fast a quench leaves more disorder than a real glass has, and the composition may really crystallise or unmix.", "cells": 6, "density": {"method": "The volume that VASP's r²SCAN+rVV10 gave after the learned potential's quench.", "known_error": "It was about 4% under the measured density in 32 chalcogenide glasses and films.", "g_per_cm3": 4.87}, "thermal_conductivity": {"method": "Calculated by the harmonic theory of Allen and Feldman, in r²SCAN+rVV10 without spin, by our plane-wave PAW DFT code. That relaxed each cell's atoms again at its volume, to 0.003 eV/Å, and found its force constants by perturbation theory, at 420 eV and Γ. They were interpolated to 4×4×4 wavevectors, with the long-ranged forces of the Born charges. Those forces are left out in cell 4, where the filled and empty levels at that k-point, which may be a defect's, lie within 0.5 eV, and the levels there are smeared by 0.05 eV. A mode's diffusivity sums its couplings to the others by the heat flux, and we gave that sum's delta function a Gaussian's standard deviation of 0.4 to 0.45 meV, which is four spacings of the lower half of the modes. The modes have Bose–Einstein statistics, and the structure is frozen at every temperature. Anharmonicity, the long free paths of sound waves, any electrons' heat and a film's interfaces are left out.", "known_error": "It usually reads low, and it failed its check on changes. For about 35 chalcogenide glasses and films at room temperature, it gave a median of about 0.75 of the measured value, and 0.6 to 1.15 for eight in ten. Most bulk selenides read about 0.7, as did Ge₂Sb₂Te₅, the best-measured film, while one laboratory's films and two Te-rich glasses mostly read high. It followed the changes among bulk Ge–Ga–Se glasses, but among like tellurides it did worse than assuming none. Other temperatures are unchecked, and many such glasses soften or crystallise below 600 K.", "numerical_tests": "In tests on about ten chalcogenide cells, another k-point moved the value at 300 K by up to 4%, and the recommended 500 eV by about 1% at most. Leaving out the Born charges' forces lowered it by 2 to 6%. VASP's force constants, with our own sum, gave 7% more in one cell. Twice the atoms moved GeSe₂'s by −1 ± 3%.", "at_300_k_w_per_m_k": 0.194, "its_standard_error_over_the_cells": 0.003, "by_cell_at_300_k_w_per_m_k": {"1": 0.197, "2": 0.183, "3": 0.197, "4": 0.186, "5": 0.204, "6": 0.198}, "thermal_diffusivity_at_300_k_mm2_per_s": 0.135, "by_temperature_w_per_m_k": {"100 K": 0.171, "150 K": 0.184, "200 K": 0.19, "250 K": 0.193, "300 K": 0.194, "400 K": 0.196, "500 K": 0.197, "600 K": 0.197}}, "minimum_thermal_conductivity": {"method": "Cahill and Pohl's formula, for comparison, with the speeds of sound from Voigt's averages of VASP's r²SCAN+rVV10 elastic constants. For those a learned potential proposed how the ions follow a strain.", "known_error": "It reads high. For about 35 chalcogenides, the value at 300 K was a median 1.3 times the measured one, and 1.1 to 2.1 for eight in ten. Such cells' Young's moduli average about 14% under the measured ones, so the speeds are probably a little low.", "longitudinal_and_transverse_speeds_km_per_s": [2.81, 1.58], "at_300_k_w_per_m_k": 0.36, "at_high_temperature_w_per_m_k": 0.36}, "thermodynamics": {"method": "Our harmonic sums over the same r²SCAN+rVV10 modes of our DFT code, at constant volume.", "known_error": "They weren't checked against measurements. They leave out anharmonicity, expansion, the glass transition and the configurational entropy.", "heat_capacity_j_per_g_k": {"100 K": 0.218, "150 K": 0.26, "200 K": 0.279, "250 K": 0.289, "300 K": 0.295, "400 K": 0.301, "500 K": 0.304, "600 K": 0.306}, "vibrational_entropy_at_300_k_j_per_k_and_mole_of_atoms": 40.1, "zero_point_energy_mev_per_atom": 26.2}, "vibrations": {"method": "Our sums over the same harmonic r²SCAN+rVV10 modes and Allen–Feldman diffusivities of our DFT code, with the cells pooled. A participation ratio is 1 where all atoms share a mode's energy equally.", "known_error": "They weren't checked against measurements. In four cells of various glasses, VASP's wavenumbers agreed within about 5 cm⁻¹ (root mean square). So small a cell describes the lowest band poorly, and overstates a localised mode's participation ratio.", "columns": ["per cent of the modes", "their mean diffusivity in mm²/s", "per cent of the conductivity at 300 K", "their mean participation ratio at Γ", "per cent of the infrared intensity at Γ, by the Born charges of cells 1, 2, 3, 5 and 6"], "by_wavenumber_per_cm": {"0 to 20": [1.0, 0.92, 6.8, 0.28, 0.1], "20 to 40": [6.2, 0.379, 18.1, 0.43, 1.2], "40 to 60": [10.1, 0.257, 20.1, 0.46, 1.9], "60 to 80": [12.0, 0.196, 18.1, 0.49, 3.5], "80 to 100": [10.7, 0.157, 12.8, 0.49, 3.6], "100 to 120": [7.8, 0.105, 6.2, 0.4, 4.4], "120 to 140": [4.7, 0.058, 2.1, 0.25, 4.8], "140 to 160": [6.2, 0.056, 2.6, 0.22, 9.1], "160 to 180": [7.6, 0.056, 3.2, 0.26, 10.5], "180 to 200": [6.8, 0.05, 2.5, 0.23, 10.5], "200 to 220": [6.6, 0.048, 2.3, 0.2, 14.2], "220 to 240": [6.7, 0.049, 2.3, 0.2, 13.5], "240 to 260": [5.9, 0.041, 1.7, 0.18, 10.2], "260 to 280": [4.7, 0.037, 1.2, 0.13, 8.3], "280 to 300": [2.8, 0.011, 0.2, 0.06, 3.6], "300 to 320": [0.3, 0.004, 0.0, 0.04, 0.4], "320 to 340": [0.1, 0.001, 0.0, 0.03, 0.1]}}, "dielectric_response": {"method": "Perturbation theory in r²SCAN+rVV10 by our DFT code, on one shifted k-point, with the ions' part from the harmonic modes at Γ. One soft mode can dominate that part in a cell, so these are medians over cells 1, 2, 3, 5 and 6.", "known_error": "These weren't checked against measurements, and defect levels in a quenched cell's gap can inflate them. In 99 chalcogenide cells the electronic constant was a median 6% above that of a method in VASP, and the static one 9%. In cells 1, 2, 3, 5 and 6, the program warned that the k-points may be too few for this response.", "electronic_dielectric_constant": 10.6, "static_dielectric_constant": 18.6, "mean_born_charges_e": {"Ga": 2.62, "Ge": 2.23, "Se": -1.96, "Te": -1.61}}, "run_times": ["r²SCAN+rVV10 relaxation, perturbation theory with a field and Allen–Feldman sums in our DFT code, 5 runs (96 to 104 atoms): 2,024 to 3,986 s each on 16 vCPUs (AMD EPYC).", "r²SCAN+rVV10 relaxation, perturbation theory and Allen–Feldman sums in our DFT code (104 atoms): 3,528 s on 16 vCPUs (AMD EPYC)."]}